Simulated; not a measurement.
{"formula": "ScRh3Si2", "space_group": "Imma", "property": "electric field gradients and quadrupole couplings", "method": {"name": "r²SCAN", "program": "dft", "known_error": "In our tests on 74 crystals, 83 quadrupole couplings of various elements lay typically 10% from the measured ones, and within 25% four times in five, though small ones can be far off."}, "notes": ["The gradients are for atoms at rest. Vzz is the tensor's principal value of largest size. A coupling is the size of eQVzz/h, for the isotope's tabulated quadrupole moment Q (Stone, IAEA, INDC(NDS)-0833, 2021). A site's number counts its element's sites in the structure's order."], "caution": "Some of these results are doubtful; see the notes after them.", "values": {"sites": {"Sc": {"Vzz_1e21_V_per_m2": -2.16, "asymmetry": 0.09, "Vzz_axis": "along b", "isotope": "45Sc", "quadrupole_coupling_size_MHz": 11.5, "highest_NQR_line_MHz": 2.46}, "Rh1": {"Vzz_1e21_V_per_m2": -5.44, "asymmetry": 0.81}, "Rh2": {"Vzz_1e21_V_per_m2": 4.25, "asymmetry": 0.39}, "Si": {"Vzz_1e21_V_per_m2": -3.92, "asymmetry": 0.55}}}, "structure": {"cell": {"a": 7.087, "b": 9.39, "c": 5.476}, "sites": [["Sc", "4e", 0, 0.25, 0.6789], ["Rh", "4c", 0.25, 0.25, 0.25], ["Rh", "8f", 0.2895, 0, 0], ["Si", "8h", 0, 0.078, 0.188]], "relaxed_in": "r²SCAN", "starting_structure": "a calculated one, made by putting other elements into a structure from the Materials Project or the Crystallography Open Database and relaxing it with the learned potential PET-OMat"}, "ground_state": {"method": "r²SCAN", "program": "dft", "energy_above_hull_meV_per_atom": 35, "magnetic_order": "none"}, "notes_on_the_results": {"notes": ["At Rh1, Rh2 and Si, a coarser mesh of k-points may change the gradient by up to a quarter, or by 0.04 × 10²¹ V/m² where it is small.", "Where the asymmetry is near 1, Vzz's sign and axis say little."]}, "run_times": {"this_property": ["r²SCAN single point with electric field gradients, 2 runs (12 atoms): 11 s (576 k-points) and 14 s (1,152 k-points) on 16 vCPUs (AMD EPYC)."]}}